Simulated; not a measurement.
{"formula": "NbFe2B", "space_group": "Cmcm", "property": "relaxed structure and formation energy", "method": {"name": "r²SCAN", "program": "dft", "known_error": "On magnetic metals in our tests, it missed measured formation enthalpies by 0.08 eV per atom and volumes by 2% on average. Its competing phases and elements may have used any of our builds. Put on one zero, their energies agreed within 0.13 meV per atom in nine of ten, but about one magnetic run in fifty ended in another state."}, "notes": ["A learned potential took the relaxation's first steps, and DFT finished it. No distortion of lower symmetry was looked for, except any that an order of spins or orbitals brings, so the crystal may be unstable against one.", "The hull is built from a list of measured and predicted phases of these elements, in the same method. Most of those were relaxed by a learned potential and then loosely by DFT, which in a few left the potential's cell as it was.", "In our tests the cohesive energies of 22 transition metals missed by 0.4 eV per atom on average, and a compound carries its elements' errors in proportion.", "The states at the Fermi level are averaged over about 0.1 eV.", "The formation energy is relative to bcc Nb, ferromagnetic bcc Fe and α-rhombohedral B.", "Our list of phases has no other structure of this formula, so none was compared.", "r²SCAN puts the magnetic metals Cr, Fe and Co too low in energy beside many of their compounds, so one that has been made can seem unstable, most of all where that element is among its competing phases. In our tests, the formation energies of CoSb, Co₂P, Zr₂Co, HfCo₂, FeGe, FeSi and Cr₃Si lay about 0.1 to 0.2 eV per atom above measured ones, but those of Pt's alloys with Cr or Fe (CrPt₃, FePt, FePt₃ and Fe₃Pt) lay about as far below.", "r²SCAN can give a metal moments that are too large, or that the real one lacks, and can choose the wrong order."], "caution": "Some of these results are doubtful; see the notes after them.", "structure": {"cell": {"a": 3.097, "b": 8.785, "c": 6.589}, "sites": [["Nb", "4c", 0, 0.0541, 0.25], ["Fe", "8f", 0, 0.3478, 0.0543], ["B", "4c", 0, 0.7693, 0.25]], "relaxed_in": "r²SCAN", "before_relaxation": {"source": "a calculated one from the Alexandria database", "space_group": "Cmcm", "cell": {"a": 3.137, "b": 8.721, "c": 6.524}, "sites": [["Nb", "4c", 0, 0.0554, 0.25], ["Fe", "8f", 0, 0.3499, 0.0572], ["B", "4c", 0, 0.7685, 0.25]]}}, "values": {"formation_energy_eV_per_atom": -0.315, "energy_above_hull_meV_per_atom": 111, "cohesive_energy_eV_per_atom": 5.8, "band_gap_eV": 0.0, "states_at_fermi_level_per_eV_per_atom": 0.62, "unenhanced_sommerfeld_coefficient_mJ_per_K2_per_mol_of_atoms": 1.46, "density_g_per_cm3": 7.98, "volume_Å3_per_atom": 11.2, "magnetic_order": "antiferromagnetic", "kind_of_order_is_decided_in_this_method": true, "net_moment_μB_per_formula_unit": 0.0, "dimensions_of_bonding": 3, "is_polar": false, "nearest_neighbours_Å": {"Fe–B": 2.13, "Nb–B": 2.44}, "neighbours": {"Nb": "3 B (2 at 2.44 and 1 at 2.50 Å), 10 Fe (4 at 2.68, 4 at 2.71 and 2 at 2.88 Å) and 4 Nb (2 at 3.10 and 2 at 3.43 Å)", "Fe": "3 B (2 at 2.13 and 1 at 2.25 Å), 4 Fe (2 at 2.42, 1 at 2.58 and 1 at 2.77 Å) and 5 Nb (2 at 2.68, 2 at 2.71 and 1 at 2.88 Å)", "B": "6 Fe (4 at 2.13 and 2 at 2.25 Å) and 3 Nb (2 at 2.44 and 1 at 2.50 Å)"}, "lowest_mixture_of_other_formulas": [{"formula": "NbB", "space_group": "Cmcm", "share_of_atoms": 0.5, "formation_energy_eV_per_atom": -0.851, "structure_is_from": "the Materials Project"}, {"formula": "Fe", "share_of_atoms": 0.5}], "energy_above_that_mixture_meV_per_atom": 111}, "notes_on_the_results": {"notes": ["The relaxed crystal is itself among the listed phases, one from Alexandria.", "Against the structure on which the magnetic orders were first compared, the lowest one's relaxation strains the crystal by up to 1.1% and shifts atoms by up to 0.07 Å."]}, "run_times": {"relaxation_and_ground_state": ["The learned potential PET-OMat, first guess at the structure, which DFT may not use (8 atoms): 8 s on 4 vCPUs (AMD EPYC).", "r²SCAN single point, 9 runs (8 atoms): from 9 s (120 k-points, spin-polarised) to 27 s (540 k-points, spin-polarised, light settings) on 4 vCPUs (AMD EPYC), summing to 2.8 min.", "r²SCAN single point, 16 runs (spin-polarised): from 5 s (8 atoms, 432 k-points, light settings) to 22 s (16 atoms, 480 k-points) on 16 vCPUs (AMD EPYC), summing to 3.1 min.", "r²SCAN relaxation, 3 runs (spin-polarised): from 9 s (8 atoms, 432 k-points, 7 steps) to 26 s (16 atoms, 192 k-points, 9 steps) on 16 vCPUs (AMD EPYC), summing to 51 s.", "r²SCAN single point (8 atoms, 432 k-points, spin-polarised, light settings): 40 s on 4 vCPUs (AMD EPYC).", "r²SCAN single point with band energies (16 atoms, 480 k-points, bands at 212 k-points, spin-polarised): 36 s on 16 vCPUs (AMD EPYC).", "Together these used 87 vCPU-minutes."]}}